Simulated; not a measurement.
{"material": "amorphous Nb₀.₉Mg₀.₁O₁.₄₃N₀.₆₁ on GaN", "family": "amorphous insulators on GaN and silicon carbide", "design": {"channel": "GaN", "host": "Nb", "guest": "Mg", "share": 0.1, "nitrogen": 0.3}, "what": "one periodic stack of amorphous Nb₀.₉Mg₀.₁O₁.₄₃N₀.₆₁ and GaN(0001), with two interfaces", "formula": "Ga120Mg4Nb33H18N145O58", "method": "Quenched from the melt with the learned potential PET-MAD, and partly relaxed in r²SCAN with the channel's inner planes held. The barriers use this stack's line-up, HSE06 edges for the channel, and dielectric-dependent PBE0 edges for the vibrating glass. The channel is two mirrored halves, whose backs are capped with hydrogen and face each other across a gap.", "check_against_measurements": {"summary": "Barriers for holes were compared with 18 photoemission values from three groups, mostly of simple oxides on GaN. A change of insulator within one group's values was 0.63 eV off, against 1.03 eV for predicting no change, but among the metal oxides alone it was hardly better than predicting no change. Barriers for electrons failed the same check (1.6 eV off, no better than no change), and oxynitrides, the interface's own dipole and the other properties are unchecked.", "properties": {"barrier for holes": {"bar": "missed, with an error in a change of 0.63 eV, where 0.5 was allowed and predicting no change gives 1.03", "least_change_taken_as_resolved": "0.65 eV"}}, "failed": {"barrier for electrons": "an error in a change of 1.63 eV, against a bar of 0.50 and 1.60 for predicting no change"}}, "known_limit": "Against 12 measured cases on GaN and SiC, ten of this method's conduction edges were within about 0.8 eV, as often high as low. MgO's was about 3 eV too low, and that of an oxide of Al and Ti 1.5 eV too high. So a change in the barrier for electrons between insulators was no better than predicting none.", "caveats": ["By our own rule, a cell is partly crystallised if its cations' strongest Bragg peak is over half a perfect crystal's. Glassy ones have 0.15 to 0.4 of it, and some lie between.", "The hybrid's gaps of these glasses can miss those of real films by about 2 eV either way. Silica's is 9.9 eV against a measured 8.9 (Afanas'ev and Stesmans, 2000), and MgO's barriers on GaN are 2.3 eV for holes and 0.1 for electrons, against a measured 1.2 and 2.8 (Supardan and colleagues, 2019)."], "quench_ps": 14.1, "partly_crystallised": false, "strongest_bragg_peak_of_the_cations": 0.301, "barriers_ev": {"electrons": 0.585, "holes": -0.452}, "r2scan_gap_at_one_k_point_ev": 1.439, "largest_force_left_ev_angstrom": 0.307, "structure_from_learned_potential": {"lattice_angstrom": [[9.567, 5.524, 0.0], [-9.567, 5.524, 0.0], [0.0, 0.0, 47.256]], "sites_fractional": [["Ga", 0.9969, 0.5006, 0.5937], ["Ga", 0.1669, 0.8318, 0.5931], ["Ga", 0.9974, 0.0001, 0.5933], ["Ga", 0.1667, 0.3313, 0.5931], ["Ga", 0.3303, 0.6648, 0.5922], ["Ga", 0.3287, 0.1618, 0.5939], ["Ga", 0.4957, 0.4982, 0.5918], ["Ga", 0.6679, 0.8347, 0.5917], ["Ga", 0.4981, 0.0014, 0.5939], ["Ga", 0.6653, 0.3326, 0.5942], ["Ga", 0.8305, 0.664, 0.5928], ["Ga", 0.8289, 0.166, 0.5943], ["N", 0.1636, 0.665, 0.5792], ["N", 0.332, 0.998, 0.5796], ["N", 0.1646, 0.1644, 0.5792], ["N", 0.3297, 0.4986, 0.5793], ["N", 0.4985, 0.8342, 0.5808], ["N", 0.4967, 0.3299, 0.581], ["N", 0.6653, 0.6652, 0.579], ["N", 0.8335, 0.0032, 0.5799], ["N", 0.6637, 0.1663, 0.58], ["N", 0.8299, 0.498, 0.5796], ["N", 0.9986, 0.8324, 0.5812], ["N", 0.9982, 0.3326, 0.5816], ["Ga", 0.1659, 0.6664, 0.5384], ["Ga", 0.3334, 0.9999, 0.5386], ["Ga", 0.1667, 0.1663, 0.5385], ["Ga", 0.3326, 0.4996, 0.5382], ["Ga", 0.4997, 0.8339, 0.5388], ["Ga", 0.4998, 0.3324, 0.5391], ["Ga", 0.6668, 0.6664, 0.5382], ["Ga", 0.8339, 0.0012, 0.5386], ["Ga", 0.6663, 0.1667, 0.5388], ["Ga", 0.8328, 0.4995, 0.5386], ["Ga", 0.0, 0.8333, 0.539], ["Ga", 0.9997, 0.3332, 0.5393], ["N", 0.0, 0.5, 0.5252], ["N", 0.1667, 0.8333, 0.5252], ["N", 0.0, 0.0, 0.5252], ["N", 0.1667, 0.3333, 0.5252], ["N", 0.3333, 0.6667, 0.5252], ["N", 0.3333, 0.1667, 0.5252], ["N", 0.5, 0.5, 0.5252], ["N", 0.6667, 0.8333, 0.5252], ["N", 0.5, 0.0, 0.5252], ["N", 0.6667, 0.3333, 0.5252], ["N", 0.8333, 0.6667, 0.5252], ["N", 0.8333, 0.1667, 0.5252], ["Ga", 0.0, 0.5, 0.4838], ["Ga", 0.1667, 0.8333, 0.4838], ["Ga", 0.0, 0.0, 0.4838], ["Ga", 0.1667, 0.3333, 0.4838], ["Ga", 0.3333, 0.6667, 0.4838], ["Ga", 0.3333, 0.1667, 0.4838], ["Ga", 0.5, 0.5, 0.4838], ["Ga", 0.6667, 0.8333, 0.4838], ["Ga", 0.5, 0.0, 0.4838], ["Ga", 0.6667, 0.3333, 0.4838], ["Ga", 0.8333, 0.6667, 0.4838], ["Ga", 0.8333, 0.1667, 0.4838], ["N", 0.1667, 0.6667, 0.4703], ["N", 0.3333, 1.0, 0.4703], ["N", 0.1667, 0.1667, 0.4703], ["N", 0.3333, 0.5, 0.4703], ["N", 0.5, 0.8333, 0.4703], ["N", 0.5, 0.3333, 0.4703], ["N", 0.6667, 0.6667, 0.4703], ["N", 0.8333, 1.0, 0.4703], ["N", 0.6667, 0.1667, 0.4703], ["N", 0.8333, 0.5, 0.4703], ["N", 0.0, 0.8333, 0.4703], ["N", 1.0, 0.3333, 0.4703], ["Ga", 0.1667, 0.6667, 0.4289], ["Ga", 0.3333, 1.0, 0.4289], ["Ga", 0.1667, 0.1667, 0.4289], ["Ga", 0.3333, 0.5, 0.4289], ["Ga", 0.5, 0.8333, 0.4289], ["Ga", 0.5, 0.3333, 0.4289], ["Ga", 0.6667, 0.6667, 0.4289], ["Ga", 0.8333, 1.0, 0.4289], ["Ga", 0.6667, 0.1667, 0.4289], ["Ga", 0.8333, 0.5, 0.4289], ["Ga", 0.0, 0.8333, 0.4289], ["Ga", 1.0, 0.3333, 0.4289], ["N", 0.0, 0.5, 0.4153], ["N", 0.1667, 0.8333, 0.4153], ["N", 0.0, 0.0, 0.4153], ["N", 0.1667, 0.3333, 0.4153], ["N", 0.3333, 0.6667, 0.4153], ["N", 0.3333, 0.1667, 0.4153], ["N", 0.5, 0.5, 0.4153], ["N", 0.6667, 0.8333, 0.4153], ["N", 0.5, 0.0, 0.4153], ["N", 0.6667, 0.3333, 0.4153], ["N", 0.8333, 0.6667, 0.4153], ["N", 0.8333, 0.1667, 0.4153], ["Ga", 0.0, 0.5, 0.3739], ["Ga", 0.1667, 0.8333, 0.3739], ["Ga", 0.0, 0.0, 0.3739], ["Ga", 0.1667, 0.3333, 0.3739], ["Ga", 0.3333, 0.6667, 0.3739], ["Ga", 0.3333, 0.1667, 0.3739], ["Ga", 0.5, 0.5, 0.3739], ["Ga", 0.6667, 0.8333, 0.3739], ["Ga", 0.5, 0.0, 0.3739], ["Ga", 0.6667, 0.3333, 0.3739], ["Ga", 0.8333, 0.6667, 0.3739], ["Ga", 0.8333, 0.1667, 0.3739], ["N", 0.1667, 0.6667, 0.3604], ["N", 0.3333, 1.0, 0.3604], ["N", 0.1667, 0.1667, 0.3604], ["N", 0.3333, 0.5, 0.3604], ["N", 0.5, 0.8333, 0.3604], ["N", 0.5, 0.3333, 0.3604], ["N", 0.6667, 0.6667, 0.3604], ["N", 0.8333, 1.0, 0.3604], ["N", 0.6667, 0.1667, 0.3604], ["N", 0.8333, 0.5, 0.3604], ["N", 0.0, 0.8333, 0.3604], ["N", 1.0, 0.3333, 0.3604], ["H", 0.3333, 1.0, 0.3388], ["H", 0.1667, 0.1667, 0.3388], ["H", 0.3333, 0.5, 0.3388], ["H", 0.5, 0.8333, 0.3388], ["H", 0.6667, 0.6667, 0.3388], ["H", 0.6667, 0.1667, 0.3388], ["H", 0.8333, 0.5, 0.3388], ["H", 0.0, 0.8333, 0.3388], ["H", 1.0, 0.3333, 0.3388], ["Ga", 0.0079, 0.5162, 0.9962], ["Ga", 0.1701, 0.8426, 0.0005], ["Ga", 0.0041, 0.0125, 0.9995], ["Ga", 0.1707, 0.3418, 0.0034], ["Ga", 0.3338, 0.6744, 0.9992], ["Ga", 0.3325, 0.1734, 0.0008], ["Ga", 0.5033, 0.5105, 0.007], ["Ga", 0.6694, 0.8472, 0.9984], ["Ga", 0.4959, 0.0036, 0.0002], ["Ga", 0.6723, 0.3413, 0.0066], ["Ga", 0.8424, 0.6856, 0.9963], ["Ga", 0.8415, 0.1755, 0.9988], ["N", 0.1681, 0.6756, 0.0139], ["N", 0.3355, 0.0092, 0.0143], ["N", 0.1711, 0.1741, 0.0151], ["N", 0.3378, 0.5094, 0.015], ["N", 0.5003, 0.8399, 0.0132], ["N", 0.5034, 0.3412, 0.0134], ["N", 0.6724, 0.6775, 0.0118], ["N", 0.8358, 0.0093, 0.0142], ["N", 0.6691, 0.1714, 0.0125], ["N", 0.8369, 0.5127, 0.0113], ["N", 0.0038, 0.8442, 0.0134], ["N", 0.002, 0.3473, 0.0127], ["Ga", 0.1667, 0.6676, 0.0546], ["Ga", 0.3331, 0.0, 0.0553], ["Ga", 0.1662, 0.1661, 0.0556], ["Ga", 0.3324, 0.5015, 0.0563], ["Ga", 0.4999, 0.8335, 0.0545], ["Ga", 0.4988, 0.3326, 0.0565], ["Ga", 0.6706, 0.6709, 0.0549], ["Ga", 0.8341, 0.0012, 0.0548], ["Ga", 0.6672, 0.1649, 0.0553], ["Ga", 0.8373, 0.5046, 0.0546], ["Ga", 0.0011, 0.8353, 0.0545], ["Ga", 0.9991, 0.3354, 0.0545], ["N", 0.0, 0.5, 0.0685], ["N", 0.1667, 0.8333, 0.0685], ["N", 0.0, 0.0, 0.0685], ["N", 0.1667, 0.3333, 0.0685], ["N", 0.3333, 0.6667, 0.0685], ["N", 0.3333, 0.1667, 0.0685], ["N", 0.5, 0.5, 0.0685], ["N", 0.6667, 0.8333, 0.0685], ["N", 0.5, 0.0, 0.0685], ["N", 0.6667, 0.3333, 0.0685], ["N", 0.8333, 0.6667, 0.0685], ["N", 0.8333, 0.1667, 0.0685], ["Ga", 0.0, 0.5, 0.1099], ["Ga", 0.1667, 0.8333, 0.1099], ["Ga", 0.0, 0.0, 0.1099], ["Ga", 0.1667, 0.3333, 0.1099], ["Ga", 0.3333, 0.6667, 0.1099], ["Ga", 0.3333, 0.1667, 0.1099], ["Ga", 0.5, 0.5, 0.1099], ["Ga", 0.6667, 0.8333, 0.1099], ["Ga", 0.5, 0.0, 0.1099], ["Ga", 0.6667, 0.3333, 0.1099], ["Ga", 0.8333, 0.6667, 0.1099], ["Ga", 0.8333, 0.1667, 0.1099], ["N", 0.1667, 0.6667, 0.1235], ["N", 0.3333, 1.0, 0.1235], ["N", 0.1667, 0.1667, 0.1235], ["N", 0.3333, 0.5, 0.1235], ["N", 0.5, 0.8333, 0.1235], ["N", 0.5, 0.3333, 0.1235], ["N", 0.6667, 0.6667, 0.1235], ["N", 0.8333, 1.0, 0.1235], ["N", 0.6667, 0.1667, 0.1235], ["N", 0.8333, 0.5, 0.1235], ["N", 0.0, 0.8333, 0.1235], ["N", 1.0, 0.3333, 0.1235], ["Ga", 0.1667, 0.6667, 0.1649], ["Ga", 0.3333, 1.0, 0.1649], ["Ga", 0.1667, 0.1667, 0.1649], ["Ga", 0.3333, 0.5, 0.1649], ["Ga", 0.5, 0.8333, 0.1649], ["Ga", 0.5, 0.3333, 0.1649], ["Ga", 0.6667, 0.6667, 0.1649], ["Ga", 0.8333, 1.0, 0.1649], ["Ga", 0.6667, 0.1667, 0.1649], ["Ga", 0.8333, 0.5, 0.1649], ["Ga", 0.0, 0.8333, 0.1649], ["Ga", 1.0, 0.3333, 0.1649], ["N", 0.0, 0.5, 0.1784], ["N", 0.1667, 0.8333, 0.1784], ["N", 0.0, 0.0, 0.1784], ["N", 0.1667, 0.3333, 0.1784], ["N", 0.3333, 0.6667, 0.1784], ["N", 0.3333, 0.1667, 0.1784], ["N", 0.5, 0.5, 0.1784], ["N", 0.6667, 0.8333, 0.1784], ["N", 0.5, 0.0, 0.1784], ["N", 0.6667, 0.3333, 0.1784], ["N", 0.8333, 0.6667, 0.1784], ["N", 0.8333, 0.1667, 0.1784], ["Ga", 0.0, 0.5, 0.2198], ["Ga", 0.1667, 0.8333, 0.2198], ["Ga", 0.0, 0.0, 0.2198], ["Ga", 0.1667, 0.3333, 0.2198], ["Ga", 0.3333, 0.6667, 0.2198], ["Ga", 0.3333, 0.1667, 0.2198], ["Ga", 0.5, 0.5, 0.2198], ["Ga", 0.6667, 0.8333, 0.2198], ["Ga", 0.5, 0.0, 0.2198], ["Ga", 0.6667, 0.3333, 0.2198], ["Ga", 0.8333, 0.6667, 0.2198], ["Ga", 0.8333, 0.1667, 0.2198], ["N", 0.1667, 0.6667, 0.2334], ["N", 0.3333, 1.0, 0.2334], ["N", 0.1667, 0.1667, 0.2334], ["N", 0.3333, 0.5, 0.2334], ["N", 0.5, 0.8333, 0.2334], ["N", 0.5, 0.3333, 0.2334], ["N", 0.6667, 0.6667, 0.2334], ["N", 0.8333, 1.0, 0.2334], ["N", 0.6667, 0.1667, 0.2334], ["N", 0.8333, 0.5, 0.2334], ["N", 0.0, 0.8333, 0.2334], ["N", 1.0, 0.3333, 0.2334], ["H", 0.3333, 1.0, 0.255], ["H", 0.1667, 0.1667, 0.255], ["H", 0.3333, 0.5, 0.255], ["H", 0.5, 0.8333, 0.255], ["H", 0.6667, 0.6667, 0.255], ["H", 0.6667, 0.1667, 0.255], ["H", 0.8333, 0.5, 0.255], ["H", 0.0, 0.8333, 0.255], ["H", 1.0, 0.3333, 0.255], ["O", 0.145, 0.1435, 0.8541], ["O", 0.1781, 0.9896, 0.9138], ["O", 0.6371, 0.8001, 0.7947], ["Nb", 0.7018, 0.6717, 0.806], ["Mg", 0.511, 0.1357, 0.8665], ["Nb", 0.5889, 0.1203, 0.7732], ["N", 0.2296, 0.0735, 0.7493], ["N", 0.1919, 0.3109, 0.7464], ["Nb", 0.4001, 0.7851, 0.8218], ["O", 0.6697, 0.0258, 0.6833], ["N", 0.498, 0.3228, 0.7235], ["O", 0.9638, 0.5827, 0.6853], ["Nb", 0.6963, 0.8801, 0.7034], ["Nb", 0.2358, 0.8075, 0.8689], ["N", 0.5677, 0.7034, 0.6829], ["N", 0.9542, 0.0603, 0.8061], ["O", 0.6857, 0.3369, 0.6338], ["Nb", 0.785, 0.9586, 0.7723], ["O", 0.9679, 0.9124, 0.8749], ["N", 0.0107, 0.5775, 0.9578], ["O", 0.6794, 0.5435, 0.6784], ["O", 0.1918, 0.2557, 0.9132], ["O", 0.3607, 0.1867, 0.9617], ["N", 0.4122, 0.9327, 0.7964], ["Nb", 0.799, 0.7284, 0.8786], ["O", 0.8567, 0.9153, 0.6906], ["O", 0.8476, 0.1856, 0.9593], ["Mg", 0.6596, 0.0263, 0.9452], ["Nb", 0.8286, 0.5031, 0.6565], ["Nb", 0.3149, 0.9935, 0.6575], ["O", 0.4943, 0.5193, 0.6305], ["O", 0.7878, 0.1562, 0.6328], ["N", 0.2234, 0.6752, 0.8411], ["Nb", 0.4654, 0.5957, 0.8742], ["N", 0.2988, 0.6442, 0.9612], ["O", 0.4568, 0.1256, 0.9078], ["Nb", 0.2132, 0.5872, 0.9279], ["Nb", 0.8516, 0.4067, 0.7216], ["Nb", 0.6145, 0.3994, 0.76], ["N", 0.9892, 0.5278, 0.6334], ["O", 0.4875, 0.0172, 0.9606], ["O", 0.9996, 0.0473, 0.9622], ["Nb", 0.0292, 0.7233, 0.9373], ["O", 0.3759, 0.616, 0.9057], ["Mg", 0.8357, 0.889, 0.9399], ["N", 0.7265, 0.2893, 0.7499], ["N", 0.0039, 0.58, 0.741], ["N", 0.1703, 0.0205, 0.8025], ["O", 0.8759, 0.7425, 0.9584], ["O", 0.2261, 0.0578, 0.6845], ["N", 0.2971, 0.1237, 0.6333], ["O", 0.686, 0.1339, 0.8506], ["O", 0.2632, 0.5724, 0.7382], ["Nb", 0.1485, 0.1513, 0.6527], ["O", 0.5379, 0.5072, 0.8204], ["O", 0.8423, 0.7972, 0.7739], ["O", 0.6129, 0.5549, 0.8769], ["Nb", 0.256, 0.9395, 0.7748], ["N", 0.1787, 0.7311, 0.9092], ["N", 0.4305, 0.9212, 0.8591], ["O", 0.6869, 0.8254, 0.6299], ["O", 0.7583, 0.327, 0.6829], ["O", 0.8202, 0.0129, 0.8547], ["Nb", 0.3507, 0.0486, 0.9387], ["N", 0.754, 0.5397, 0.7325], ["Nb", 0.0333, 0.2291, 0.9403], ["Nb", 0.3261, 0.4736, 0.7695], ["Nb", 0.1277, 0.1382, 0.7736], ["Nb", 0.6615, 0.1506, 0.6592], ["O", 0.4286, 0.2315, 0.8489], ["O", 0.8912, 0.6747, 0.9038], ["O", 0.3772, 0.4578, 0.7024], ["O", 0.6786, 0.8755, 0.9609], ["O", 0.3267, 0.6058, 0.7984], ["Nb", 0.8986, 0.6618, 0.7626], ["Nb", 0.5751, 0.5559, 0.7121], ["O", 0.0575, 0.3963, 0.9231], ["O", 0.3023, 0.6528, 0.6311], ["O", 0.1924, 0.8283, 0.6324], ["O", 0.7138, 0.8097, 0.8982], ["O", 0.1845, 0.8754, 0.9612], ["Nb", 0.1664, 0.6451, 0.6543], ["N", 0.253, 0.3188, 0.7987], ["N", 0.7675, 0.5405, 0.7889], ["O", 0.0014, 0.0152, 0.6329], ["O", 0.1098, 0.2222, 0.687], ["O", 0.0836, 0.7739, 0.7809], ["O", 0.4936, 0.0259, 0.6339], ["O", 0.807, 0.6428, 0.6327], ["O", 0.1805, 0.3051, 0.6316], ["Nb", 0.3714, 0.341, 0.8321], ["O", 0.54, 0.2448, 0.7896], ["O", 0.9853, 0.3519, 0.7169], ["N", 0.5325, 0.7602, 0.8503], ["O", 0.2378, 0.7992, 0.6828], ["O", 0.9589, 0.0511, 0.7516], ["Nb", 0.1734, 0.6634, 0.7201], ["O", 0.9409, 0.0662, 0.9126], ["Nb", 0.0284, 0.9706, 0.8317], ["Nb", 0.6362, 0.9514, 0.8703], ["Nb", 0.1071, 0.0889, 0.8939], ["O", 0.4752, 0.1046, 0.6823], ["O", 0.25, 0.8204, 0.7403], ["Nb", 0.6374, 0.6627, 0.65], ["O", 0.9876, 0.333, 0.8271], ["O", 0.6579, 0.7286, 0.7316], ["O", 0.1879, 0.5435, 0.6849], ["O", 0.1763, 0.3294, 0.9655], ["O", 0.6904, 0.9748, 0.741], ["O", 0.1441, 0.88, 0.85], ["N", 0.3133, 0.4445, 0.8558], ["Mg", 0.1804, 0.4759, 0.8286], ["Nb", 0.1809, 0.3793, 0.7101], ["N", 0.8343, 0.7606, 0.8344], ["Nb", 0.3807, 0.1343, 0.7188], ["Nb", 0.8487, 0.153, 0.8262], ["N", 0.7397, 0.0927, 0.7917], ["N", 0.4577, 0.0539, 0.7435], ["O", 0.6272, 0.001, 0.9058], ["N", 0.5027, 0.5019, 0.7598]]}, "structure_after_r2scan": {"lattice_angstrom": [[9.567, 5.524, 0.0], [-9.567, 5.524, 0.0], [0.0, 0.0, 47.256]], "sites_fractional": [["Ga", 0.9991, 0.4992, 0.5949], ["Ga", 0.1678, 0.8288, 0.5928], ["Ga", 0.9977, 0.9966, 0.593], ["Ga", 0.1679, 0.3285, 0.5938], ["Ga", 0.331, 0.6618, 0.5929], ["Ga", 0.3299, 0.1593, 0.5939], ["Ga", 0.4999, 0.4978, 0.5935], ["Ga", 0.6676, 0.8304, 0.5928], ["Ga", 0.4998, 0.999, 0.5935], ["Ga", 0.6676, 0.3313, 0.5952], ["Ga", 0.8316, 0.6614, 0.5948], ["Ga", 0.8294, 0.163, 0.595], ["N", 0.1649, 0.6616, 0.5792], ["N", 0.3337, 0.9958, 0.5793], ["N", 0.1653, 0.1621, 0.5792], ["N", 0.3327, 0.496, 0.5801], ["N", 0.4993, 0.831, 0.5809], ["N", 0.499, 0.3289, 0.5815], ["N", 0.6682, 0.6635, 0.5795], ["N", 0.8327, 0.9997, 0.5802], ["N", 0.6656, 0.1655, 0.5802], ["N", 0.8323, 0.4972, 0.5803], ["N", 0.9983, 0.8287, 0.5812], ["N", 0.9992, 0.3304, 0.5821], ["Ga", 0.166, 0.6658, 0.5386], ["Ga", 0.3336, 0.9998, 0.5386], ["Ga", 0.1668, 0.1663, 0.5386], ["Ga", 0.3333, 0.4993, 0.5389], ["Ga", 0.4999, 0.8334, 0.5391], ["Ga", 0.5002, 0.3326, 0.5396], ["Ga", 0.6674, 0.6661, 0.5388], ["Ga", 0.8336, 0.0007, 0.5389], ["Ga", 0.6667, 0.167, 0.5391], ["Ga", 0.8332, 0.4998, 0.5392], ["Ga", 0.9994, 0.8323, 0.5392], ["Ga", 0.9998, 0.3331, 0.5398], ["N", 0.0, 0.5, 0.5252], ["N", 0.1667, 0.8333, 0.5252], ["N", 0.0, 0.0, 0.5252], ["N", 0.1667, 0.3333, 0.5252], ["N", 0.3333, 0.6667, 0.5252], ["N", 0.3333, 0.1667, 0.5252], ["N", 0.5, 0.5, 0.5252], ["N", 0.6667, 0.8333, 0.5252], ["N", 0.5, 0.0, 0.5252], ["N", 0.6667, 0.3333, 0.5252], ["N", 0.8333, 0.6667, 0.5252], ["N", 0.8333, 0.1667, 0.5252], ["Ga", 0.0, 0.5, 0.4838], ["Ga", 0.1667, 0.8333, 0.4838], ["Ga", 0.0, 0.0, 0.4838], ["Ga", 0.1667, 0.3333, 0.4838], ["Ga", 0.3333, 0.6667, 0.4838], ["Ga", 0.3333, 0.1667, 0.4838], ["Ga", 0.5, 0.5, 0.4838], ["Ga", 0.6667, 0.8333, 0.4838], ["Ga", 0.5, 0.0, 0.4838], ["Ga", 0.6667, 0.3333, 0.4838], ["Ga", 0.8333, 0.6667, 0.4838], ["Ga", 0.8333, 0.1667, 0.4838], ["N", 0.1667, 0.6667, 0.4703], ["N", 0.3333, 1.0, 0.4703], ["N", 0.1667, 0.1667, 0.4703], ["N", 0.3333, 0.5, 0.4703], ["N", 0.5, 0.8333, 0.4703], ["N", 0.5, 0.3333, 0.4703], ["N", 0.6667, 0.6667, 0.4703], ["N", 0.8333, 1.0, 0.4703], ["N", 0.6667, 0.1667, 0.4703], ["N", 0.8333, 0.5, 0.4703], ["N", 0.0, 0.8333, 0.4703], ["N", 1.0, 0.3333, 0.4703], ["Ga", 0.1667, 0.6667, 0.4289], ["Ga", 0.3333, 1.0, 0.4289], ["Ga", 0.1667, 0.1667, 0.4289], ["Ga", 0.3333, 0.5, 0.4289], ["Ga", 0.5, 0.8333, 0.4289], ["Ga", 0.5, 0.3333, 0.4289], ["Ga", 0.6667, 0.6667, 0.4289], ["Ga", 0.8333, 1.0, 0.4289], ["Ga", 0.6667, 0.1667, 0.4289], ["Ga", 0.8333, 0.5, 0.4289], ["Ga", 0.0, 0.8333, 0.4289], ["Ga", 1.0, 0.3333, 0.4289], ["N", 0.0, 0.5, 0.4153], ["N", 0.1667, 0.8333, 0.4153], ["N", 0.0, 0.0, 0.4153], ["N", 0.1667, 0.3333, 0.4153], ["N", 0.3333, 0.6667, 0.4153], ["N", 0.3333, 0.1667, 0.4153], ["N", 0.5, 0.5, 0.4153], ["N", 0.6667, 0.8333, 0.4153], ["N", 0.5, 0.0, 0.4153], ["N", 0.6667, 0.3333, 0.4153], ["N", 0.8333, 0.6667, 0.4153], ["N", 0.8333, 0.1667, 0.4153], ["Ga", 0.0, 0.5, 0.3739], ["Ga", 0.1667, 0.8333, 0.3739], ["Ga", 0.0, 0.0, 0.3739], ["Ga", 0.1667, 0.3333, 0.3739], ["Ga", 0.3333, 0.6667, 0.3739], ["Ga", 0.3333, 0.1667, 0.3739], ["Ga", 0.5, 0.5, 0.3739], ["Ga", 0.6667, 0.8333, 0.3739], ["Ga", 0.5, 0.0, 0.3739], ["Ga", 0.6667, 0.3333, 0.3739], ["Ga", 0.8333, 0.6667, 0.3739], ["Ga", 0.8333, 0.1667, 0.3739], ["N", 0.1667, 0.6667, 0.3604], ["N", 0.3333, 1.0, 0.3604], ["N", 0.1667, 0.1667, 0.3604], ["N", 0.3333, 0.5, 0.3604], ["N", 0.5, 0.8333, 0.3604], ["N", 0.5, 0.3333, 0.3604], ["N", 0.6667, 0.6667, 0.3604], ["N", 0.8333, 1.0, 0.3604], ["N", 0.6667, 0.1667, 0.3604], ["N", 0.8333, 0.5, 0.3604], ["N", 0.0, 0.8333, 0.3604], ["N", 1.0, 0.3333, 0.3604], ["H", 0.3333, 1.0, 0.3388], ["H", 0.1667, 0.1667, 0.3388], ["H", 0.3333, 0.5, 0.3388], ["H", 0.5, 0.8333, 0.3388], ["H", 0.6667, 0.6667, 0.3388], ["H", 0.6667, 0.1667, 0.3388], ["H", 0.8333, 0.5, 0.3388], ["H", 0.0, 0.8333, 0.3388], ["H", 1.0, 0.3333, 0.3388], ["Ga", 0.0071, 0.5098, 0.996], ["Ga", 0.1684, 0.837, 0.0006], ["Ga", 0.0021, 0.0071, 0.9995], ["Ga", 0.1696, 0.3369, 0.002], ["Ga", 0.3323, 0.6699, 0.9985], ["Ga", 0.3305, 0.1676, 0.9997], ["Ga", 0.502, 0.5068, 0.0064], ["Ga", 0.6683, 0.8422, 0.9986], ["Ga", 0.4946, 0.9991, 0.9998], ["Ga", 0.6714, 0.3376, 0.0058], ["Ga", 0.8418, 0.6804, 0.9964], ["Ga", 0.8399, 0.1699, 0.9977], ["N", 0.167, 0.6706, 0.0139], ["N", 0.3345, 0.0051, 0.0142], ["N", 0.1705, 0.17, 0.0147], ["N", 0.3358, 0.504, 0.0148], ["N", 0.4989, 0.8356, 0.0133], ["N", 0.5017, 0.3367, 0.0129], ["N", 0.6716, 0.6729, 0.0122], ["N", 0.8347, 0.0055, 0.0143], ["N", 0.6684, 0.1681, 0.0123], ["N", 0.8363, 0.5085, 0.0116], ["N", 0.0029, 0.8399, 0.0136], ["N", 0.0009, 0.3411, 0.0125], ["Ga", 0.1666, 0.667, 0.0545], ["Ga", 0.333, 0.9997, 0.055], ["Ga", 0.1663, 0.1659, 0.0552], ["Ga", 0.3319, 0.5008, 0.0559], ["Ga", 0.4995, 0.833, 0.0543], ["Ga", 0.4985, 0.3321, 0.056], ["Ga", 0.6702, 0.6703, 0.0547], ["Ga", 0.834, 0.0011, 0.0546], ["Ga", 0.6673, 0.1644, 0.0548], ["Ga", 0.837, 0.5041, 0.0543], ["Ga", 0.001, 0.835, 0.0544], ["Ga", 0.9991, 0.3346, 0.054], ["N", 0.0, 0.5, 0.0685], ["N", 0.1667, 0.8333, 0.0685], ["N", 0.0, 0.0, 0.0685], ["N", 0.1667, 0.3333, 0.0685], ["N", 0.3333, 0.6667, 0.0685], ["N", 0.3333, 0.1667, 0.0685], ["N", 0.5, 0.5, 0.0685], ["N", 0.6667, 0.8333, 0.0685], ["N", 0.5, 0.0, 0.0685], ["N", 0.6667, 0.3333, 0.0685], ["N", 0.8333, 0.6667, 0.0685], ["N", 0.8333, 0.1667, 0.0685], ["Ga", 0.0, 0.5, 0.1099], ["Ga", 0.1667, 0.8333, 0.1099], ["Ga", 0.0, 0.0, 0.1099], ["Ga", 0.1667, 0.3333, 0.1099], ["Ga", 0.3333, 0.6667, 0.1099], ["Ga", 0.3333, 0.1667, 0.1099], ["Ga", 0.5, 0.5, 0.1099], ["Ga", 0.6667, 0.8333, 0.1099], ["Ga", 0.5, 0.0, 0.1099], ["Ga", 0.6667, 0.3333, 0.1099], ["Ga", 0.8333, 0.6667, 0.1099], ["Ga", 0.8333, 0.1667, 0.1099], ["N", 0.1667, 0.6667, 0.1235], ["N", 0.3333, 1.0, 0.1235], ["N", 0.1667, 0.1667, 0.1235], ["N", 0.3333, 0.5, 0.1235], ["N", 0.5, 0.8333, 0.1235], ["N", 0.5, 0.3333, 0.1235], ["N", 0.6667, 0.6667, 0.1235], ["N", 0.8333, 1.0, 0.1235], ["N", 0.6667, 0.1667, 0.1235], ["N", 0.8333, 0.5, 0.1235], ["N", 0.0, 0.8333, 0.1235], ["N", 1.0, 0.3333, 0.1235], ["Ga", 0.1667, 0.6667, 0.1649], ["Ga", 0.3333, 1.0, 0.1649], ["Ga", 0.1667, 0.1667, 0.1649], ["Ga", 0.3333, 0.5, 0.1649], ["Ga", 0.5, 0.8333, 0.1649], ["Ga", 0.5, 0.3333, 0.1649], ["Ga", 0.6667, 0.6667, 0.1649], ["Ga", 0.8333, 1.0, 0.1649], ["Ga", 0.6667, 0.1667, 0.1649], ["Ga", 0.8333, 0.5, 0.1649], ["Ga", 0.0, 0.8333, 0.1649], ["Ga", 1.0, 0.3333, 0.1649], ["N", 0.0, 0.5, 0.1784], ["N", 0.1667, 0.8333, 0.1784], ["N", 0.0, 0.0, 0.1784], ["N", 0.1667, 0.3333, 0.1784], ["N", 0.3333, 0.6667, 0.1784], ["N", 0.3333, 0.1667, 0.1784], ["N", 0.5, 0.5, 0.1784], ["N", 0.6667, 0.8333, 0.1784], ["N", 0.5, 0.0, 0.1784], ["N", 0.6667, 0.3333, 0.1784], ["N", 0.8333, 0.6667, 0.1784], ["N", 0.8333, 0.1667, 0.1784], ["Ga", 0.0, 0.5, 0.2198], ["Ga", 0.1667, 0.8333, 0.2198], ["Ga", 0.0, 0.0, 0.2198], ["Ga", 0.1667, 0.3333, 0.2198], ["Ga", 0.3333, 0.6667, 0.2198], ["Ga", 0.3333, 0.1667, 0.2198], ["Ga", 0.5, 0.5, 0.2198], ["Ga", 0.6667, 0.8333, 0.2198], ["Ga", 0.5, 0.0, 0.2198], ["Ga", 0.6667, 0.3333, 0.2198], ["Ga", 0.8333, 0.6667, 0.2198], ["Ga", 0.8333, 0.1667, 0.2198], ["N", 0.1667, 0.6667, 0.2334], ["N", 0.3333, 1.0, 0.2334], ["N", 0.1667, 0.1667, 0.2334], ["N", 0.3333, 0.5, 0.2334], ["N", 0.5, 0.8333, 0.2334], ["N", 0.5, 0.3333, 0.2334], ["N", 0.6667, 0.6667, 0.2334], ["N", 0.8333, 1.0, 0.2334], ["N", 0.6667, 0.1667, 0.2334], ["N", 0.8333, 0.5, 0.2334], ["N", 0.0, 0.8333, 0.2334], ["N", 1.0, 0.3333, 0.2334], ["H", 0.3333, 1.0, 0.255], ["H", 0.1667, 0.1667, 0.255], ["H", 0.3333, 0.5, 0.255], ["H", 0.5, 0.8333, 0.255], ["H", 0.6667, 0.6667, 0.255], ["H", 0.6667, 0.1667, 0.255], ["H", 0.8333, 0.5, 0.255], ["H", 0.0, 0.8333, 0.255], ["H", 1.0, 0.3333, 0.255], ["O", 0.1273, 0.1023, 0.8528], ["O", 0.1564, 0.9553, 0.9155], ["O", 0.6031, 0.7394, 0.7957], ["Nb", 0.6664, 0.6117, 0.8091], ["Mg", 0.498, 0.0934, 0.8657], ["Nb", 0.5612, 0.0509, 0.7684], ["N", 0.2116, 0.0283, 0.7495], ["N", 0.1575, 0.2601, 0.7472], ["Nb", 0.381, 0.7351, 0.821], ["O", 0.6696, 0.0034, 0.6848], ["N", 0.4864, 0.2804, 0.7246], ["O", 0.9736, 0.5725, 0.6891], ["Nb", 0.6693, 0.8362, 0.7044], ["Nb", 0.2264, 0.7709, 0.8685], ["N", 0.5386, 0.6722, 0.6851], ["N", 0.9241, 0.0049, 0.8061], ["O", 0.695, 0.3385, 0.6344], ["Nb", 0.7545, 0.8979, 0.7736], ["O", 0.9486, 0.8745, 0.8757], ["N", 0.0054, 0.5558, 0.9574], ["O", 0.6744, 0.5255, 0.6816], ["O", 0.1778, 0.2194, 0.9123], ["O", 0.353, 0.1676, 0.9609], ["N", 0.3823, 0.8703, 0.7937], ["Nb", 0.7774, 0.6868, 0.8801], ["O", 0.8092, 0.8437, 0.6842], ["O", 0.8412, 0.168, 0.9585], ["Mg", 0.6528, 0.0087, 0.9442], ["Nb", 0.837, 0.4935, 0.6576], ["Nb", 0.3198, 0.9802, 0.6562], ["O", 0.5172, 0.5204, 0.632], ["O", 0.7882, 0.1461, 0.6334], ["N", 0.2052, 0.6353, 0.841], ["Nb", 0.4391, 0.5434, 0.8735], ["N", 0.2973, 0.6278, 0.9612], ["O", 0.4351, 0.0867, 0.9068], ["Nb", 0.205, 0.5624, 0.9287], ["Nb", 0.816, 0.3629, 0.7241], ["Nb", 0.5819, 0.3439, 0.7637], ["N", 0.9939, 0.5216, 0.635], ["O", 0.4836, 0.0038, 0.9606], ["O", 0.9932, 0.0296, 0.962], ["Nb", 0.0228, 0.6996, 0.9361], ["O", 0.3566, 0.5796, 0.9047], ["Mg", 0.8263, 0.8673, 0.9396], ["N", 0.7049, 0.229, 0.7501], ["N", 0.9699, 0.5108, 0.7484], ["N", 0.1393, 0.9629, 0.8016], ["O", 0.873, 0.7269, 0.9585], ["O", 0.225, 0.0376, 0.6836], ["N", 0.3014, 0.1194, 0.6329], ["O", 0.6715, 0.0943, 0.8518], ["O", 0.2385, 0.5256, 0.7416], ["Nb", 0.1514, 0.14, 0.6514], ["O", 0.5039, 0.4541, 0.8246], ["O", 0.8159, 0.7387, 0.7781], ["O", 0.5937, 0.5149, 0.8808], ["Nb", 0.2257, 0.881, 0.7738], ["N", 0.1734, 0.7061, 0.9097], ["N", 0.4192, 0.8797, 0.8572], ["O", 0.6786, 0.8127, 0.6308], ["O", 0.761, 0.308, 0.683], ["O", 0.7974, 0.9665, 0.8548], ["Nb", 0.3369, 0.0225, 0.9388], ["N", 0.7361, 0.4908, 0.7359], ["Nb", 0.0291, 0.2064, 0.9386], ["Nb", 0.3005, 0.4213, 0.7707], ["Nb", 0.0981, 0.0845, 0.7719], ["Nb", 0.661, 0.1288, 0.661], ["O", 0.4094, 0.1854, 0.8488], ["O", 0.8797, 0.6398, 0.9048], ["O", 0.3647, 0.4235, 0.7068], ["O", 0.6738, 0.8604, 0.9611], ["O", 0.2993, 0.548, 0.7998], ["Nb", 0.8723, 0.6022, 0.7683], ["Nb", 0.5609, 0.5154, 0.7141], ["O", 0.0479, 0.3708, 0.9221], ["O", 0.3041, 0.6416, 0.6315], ["O", 0.1922, 0.82, 0.6311], ["O", 0.701, 0.7797, 0.899], ["O", 0.1802, 0.8533, 0.9616], ["Nb", 0.1776, 0.6378, 0.6568], ["N", 0.2295, 0.2615, 0.798], ["N", 0.7334, 0.4773, 0.7931], ["O", 0.0009, 0.0043, 0.6323], ["O", 0.1013, 0.1917, 0.6871], ["O", 0.059, 0.7158, 0.7849], ["O", 0.498, 0.0159, 0.6333], ["O", 0.815, 0.6374, 0.6351], ["O", 0.1788, 0.2976, 0.6321], ["Nb", 0.3275, 0.2774, 0.8338], ["O", 0.5027, 0.1723, 0.7861], ["O", 0.9856, 0.3435, 0.7153], ["N", 0.5125, 0.7089, 0.8509], ["O", 0.2615, 0.8024, 0.6793], ["O", 0.9234, 0.9856, 0.7509], ["Nb", 0.1226, 0.5918, 0.7233], ["O", 0.9267, 0.0386, 0.9121], ["Nb", 0.0035, 0.9211, 0.8306], ["Nb", 0.6181, 0.9022, 0.8713], ["Nb", 0.0874, 0.049, 0.8928], ["O", 0.4793, 0.0926, 0.6814], ["O", 0.1859, 0.7656, 0.7379], ["Nb", 0.6498, 0.6651, 0.6539], ["O", 0.9601, 0.2847, 0.8254], ["O", 0.6555, 0.6932, 0.7328], ["O", 0.1911, 0.5277, 0.6864], ["O", 0.1688, 0.3127, 0.9646], ["O", 0.6512, 0.9225, 0.7437], ["O", 0.1336, 0.8481, 0.8525], ["N", 0.2796, 0.3917, 0.8567], ["Mg", 0.1493, 0.4329, 0.83], ["Nb", 0.1609, 0.3427, 0.7112], ["N", 0.8059, 0.7066, 0.8369], ["Nb", 0.3611, 0.0917, 0.7186], ["Nb", 0.819, 0.1053, 0.8262], ["N", 0.7052, 0.0299, 0.7929], ["N", 0.4301, 0.9882, 0.7387], ["O", 0.6078, 0.9646, 0.9056], ["N", 0.4851, 0.4544, 0.7629]]}, "definitions": "The barrier for holes is the channel's valence edge less the insulator's, and that for electrons is the insulator's conduction edge less the channel's. By our own rule, the glass's valence edge passes over one filled level for every 20 anions, which in oxides usually puts it 0.2 to 0.7 eV under the highest, and with nitrogen can put it further. Its conduction edge passes over up to as many empty levels that are spread over fewer than ten atoms.", "run_times": ["r²SCAN and HSE06 on the channel's crystal (4 atoms): 11 s on 16 vCPUs (Intel Xeon).", "melt, quench and vibrations of the glass with PET-MAD, 6 runs (104 atoms): 1,866 to 2,511 s each on 4 vCPUs (AMD EPYC).", "r²SCAN relaxation of the glass in the DFT code, 6 runs (104 atoms): 157 to 691 s each on 16 vCPUs (AMD EPYC, Intel Xeon).", "levels of the glass in the DFT code, once with HSE06 and twice with dielectric-dependent PBE0, 6 runs (104 atoms): 271 to 419 s each on 16 vCPUs (AMD EPYC, Intel Xeon).", "melt and quench of the insulator on the channel with PET-MAD, 10 runs (288 atoms): 889 to 1,727 s each on 16 vCPUs (AMD EPYC, Intel Xeon).", "r²SCAN relaxation of the stack in the DFT code, 10 runs (378 atoms): 453 to 1,367 s each on 16 vCPUs (AMD EPYC, Intel Xeon)."]}